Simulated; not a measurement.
{"formula": "ZrSi2", "space_group": "Cmcm", "property": "relaxed structure and ground state", "method": {"name": "rev-vdW-DF2", "program": "VASP 6.6.1", "in_general": "The crystal is relaxed with density functional theory in VASP, a plane-wave PAW code, using rev-vdW-DF2, a nonlocal van der Waals functional, with spin. DFT starts from a learned potential's guess (PET-MAD or PET-OMat) where that lies near the starting structure, and from the starting structure too where the guess goes far. A few collinear magnetic orders are tried wherever a moment survives, and the relaxation keeps the starting symmetry unless such an order lowers it. All this is at 0 K, for perfectly ordered crystals, without zero-point energy, spin–orbit coupling or a Hubbard U. VASP gives the energies, forces and stresses, and our own optimiser moves the atoms and the cell, with the stress corrected for the finite cutoff."}, "structure": {"cell": {"a": 3.697, "b": 14.777, "c": 3.673}, "sites": [["Zr", "4c", 0, 0.1055, 0.25], ["Si", "4c", 0, 0.4467, 0.25], ["Si", "4c", 0, 0.7497, 0.25]], "relaxed_in": "rev-vdW-DF2", "starting_structure": "a measured one from the Crystallography Open Database", "before_relaxation": {"space_group": "Cmcm", "cell": {"a": 3.706, "b": 14.735, "c": 3.672}, "sites": [["Zr", "4c", 0, 0.1054, 0.25], ["Si", "4c", 0, 0.4478, 0.25], ["Si", "4c", 0, 0.7504, 0.25]]}}, "values": {"volume_Å3_per_atom": 16.72, "density_g_per_cm3": 4.88, "formation_energy_eV_per_atom": -0.675, "band_gap_eV": 0.0, "magnetic_order": "none"}, "measured": ["Measured at an unlisted temperature: a = 3.706 Å, b = 14.735 Å and c = 3.672 Å (Zatorska et al., Journal of Alloys and Compounds 346, 154, 2002; COD 1532424). The relaxed volume is 0.1% larger. In the measured cell, the relaxed fractional coordinates put every atom within 0.02 Å of its measured place."], "notes_on_the_results": {"notes": ["Relaxed ZrSi₂: space group Cmcm, 6 atoms in the primitive cell, 16.72 Å³ per atom, 4.88 g/cm³", "Neighbours: Zr has 10 Si (4 at 2.72, 4 at 2.82 and 2 at 2.99 Å) and 6 Zr (2 at 3.62, 2 at 3.67 and 2 at 3.70 Å). Si1 has 2 Si at 2.42 Å (99° apart) and 6 Zr (4 at 2.72 and 2 at 2.99 Å). Si2 has 4 Si at 2.61 Å and 4 Zr at 2.82 Å.", "Formation energy: −0.675 eV per atom, from hcp Zr (space group P6_3/mmc) and Si (space group Fd-3m).", "Magnetism: no moments. No lower state came from starting with parallel spins.", "Band gap (rev-vdW-DF2): none, so it is a metal. Its electrons could fill whole bands, but these overlap the next by at least 1.04 eV. The density of states at the Fermi level, averaged over about 0.1 eV, is 0.23 per eV per atom."]}, "run_times": {"this_calculation": ["VASP, rev-vdW-DF2 single point, 4 runs (6 atoms): from 21 s (280 k-points, light settings) to 56 s (280 k-points, spin-polarised, light settings) on 16 vCPUs, summing to 2.4 min.", "The learned potential PET-OMat, finite-difference Hessian to precondition DFT's relaxation, 2 runs (6 atoms): 12 to 15 s each on 4 vCPUs (Intel Xeon).", "VASP, rev-vdW-DF2 relaxation, 2 runs (6 atoms, 4 steps): 2.1 min (216 k-points) and 2.2 min (448 k-points) on 16 vCPUs.", "VASP, rev-vdW-DF2 single point with band energies (6 atoms, 448 k-points, bands at 200 k-points): 2.0 min on 16 vCPUs (Intel Xeon).", "Together these used 2.4 vCPU-hours."]}}